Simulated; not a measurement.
{"fragment": "Al(CH3)Cl2", "formula": "AlCH3Cl2", "face": "NiAl(110)", "about": "Part of a network of reactions for the thermal atomic layer deposition of NiAl on itself. The slab was cut from the crystal at rev-vdW-DF2's lattice (a = 2.881 Å), and is 6.2 Å thick, with its lowest 50% of atoms held and Al and Ni outermost. In rev-vdW-DF2 it had the lowest surface energy of 8 endings of 5 low-index faces that aren't polar, each in its smallest cell, at chemical potentials midway between those of the film's equilibria with its two neighbouring solids. In rev-vdW-DF2's tests of this slab with Cl, CO and an adatom, a finer k-mesh than the energies' moved an energy of adsorption by up to 0.02 eV (1.2%), a wider cell (where the site was the same) by 0.01 eV (1.1%), and more held layers by 0.04 eV (2.9%), where the percentages are of those energies' mean size.", "method": "Plane-wave PAW DFT. rev-vdW-DF2 made the structures and vibrations, from starts that learned potentials proposed, and r²SCAN+rVV10, optB88-vdW and RPBE are single points on those structures. optB88-vdW is close kin to rev-vdW-DF2, so their agreement shows little, and RPBE has no dispersion, so it binds large fragments too weakly. A star marks what is adsorbed. Each fragment is alone in its cell on a clean face, where a film that grows is crowded and rough. Energies are electronic, with no zero-point energy unless they say so. The slab is Al32Ni32, with its lowest 32 atoms held, in a cell of 0.94 nm² by 25 Å, with a dipole correction. Its k-mesh is 2×2 shifted for structures and 3×3 for energies, which are extrapolated from a Gaussian smearing of 0.2 eV. Each energy had a search for lower electronic states. rev-vdW-DF2's also tested for a magnet, and the other methods have spin only where it found one. Free molecules and solids were relaxed in rev-vdW-DF2 too, in cells and meshes of their own, and each method has one cutoff for them and the slab. Atoms count as bonded within 1.22 times the sum of their covalent radii plus 0.1 Å, and hollows of different stacking aren't told apart. Wavenumbers are with the slab held still, so by the reduced mass the stretch of a bond to one of its atoms is too low, by up to about half where that atom is much the lighter.", "search": "The learned potential PET-MAD relaxed 112 starts, which were made by docking it at random sites. It then tried 64 changes to the lowest. Another learned potential relaxed 144 more starts. DFT relaxed 5 of the proposed structures.", "known_errors": ["Against 9 binding energies of H, O and small molecules on Ru, Rh and Ir, derived from measurements, the mean absolute error was 0.33 eV (29% of the mean size) in rev-vdW-DF2, 0.49 (43%) in r²SCAN+rVV10, 0.33 (29%) in optB88-vdW and 0.29 (25%) in RPBE. In rev-vdW-DF2, all of them were too strong. RPBE's error is mostly that of NH₃ and two alkanes, which it binds too weakly or not at all. In rev-vdW-DF2, 7 differences between them of over 0.2 eV (0.61 on average) were 25% off, and 100% had the right sign. So rev-vdW-DF2 missed our pass mark (0.2 eV and 25%, with differences under 50% off and 85% right in sign). Trends between faces are barely tested. No measured case had a halogen, a precursor or a large ligand, or was on Mo or a compound.", "In all 26 whole reactions that were checked against tabulated enthalpies (of metal halides, carbonyls and RuO₄), all four methods put the way from the gaseous precursor to the film too far uphill, by a mean 1.6 to 1.9 eV a molecule (47% to 57% of the mean size). Their spread doesn't show this error, and how it's shared among the steps is unknown.", "A random 75 early fragments were searched again, about three times as hard and from another seed. In rev-vdW-DF2 that found a state over 0.1 eV lower (3% of a mean formation energy) in 6 of them, by at most 0.8 eV. The larger ones among them had had about 50 to 65 starts on PET-MAD, where later ones have 112."], "first_starts_that_became_something_else_on_PET-MAD": {"Al(CH3)Cl* + Cl*": 5}, "adsorption_energy_eV": {"reaction": "Al(CH3)Cl2(g) → Al(CH3)Cl2*", "rev-vdW-DF2": -1.54, "r²SCAN+rVV10": -1.68, "optB88-vdW": -1.58, "RPBE": -0.63, "range": "1.05 eV, 77% of their mean size (0.14 eV without RPBE)", "signs": "agree"}, "formation_energy_eV": {"reaction": "Al(solid) + CH4(g) + 2 HCl(g) → Al(CH3)Cl2* + 1.5 H2(g)", "rev-vdW-DF2": -3.07, "r²SCAN+rVV10": -3.23, "optB88-vdW": -3.37, "RPBE": -2.05, "range": "1.32 eV, 45% of their mean size (0.30 eV without RPBE)", "signs": "agree"}, "desorption": {"about": "Whole, by detailed balance with an ideal gas, assuming that every collision sticks with no barrier, on 15 sites a nm². It may react sooner. The adsorbate's atoms vibrate harmonically on a rigid slab, with imaginary modes and those under 50 cm⁻¹ raised to that, which understates the entropy of what is loosely bound.", "°C": [200, 300, 400], "rev-vdW-DF2_zero_point_change_on_adsorbing_eV": 0.01, "free_energy_of_adsorption_at_10_Pa_eV": {"rev-vdW-DF2": [-0.23, 0.03, 0.29], "r²SCAN+rVV10": [-0.37, -0.11, 0.15], "optB88-vdW": [-0.28, -0.01, 0.24], "RPBE": [0.68, 0.94, 1.2]}, "log10_rate_constant_per_s": {"rev-vdW-DF2": [1.4, 4.1, 6.0], "r²SCAN+rVV10": [-0.1, 2.9, 4.9], "optB88-vdW": [1.0, 3.7, 5.6], "RPBE": [11.2, 12.1, 12.8], "range": [11.3, 9.2, 7.9], "range_without_RPBE": [1.5, 1.2, 1.1]}}, "in_rev-vdW-DF2": {"bonded": "Al to 2 Al and 1 Ni; Cl to 1 Al (×2)", "bonds_to_the_slab_Å": {"Al1–Ni(s)": [2.37], "Al1–Al(s)": [3.13, 3.13], "Cl6–Al(s)": [2.45], "Cl7–Al(s)": [2.45]}, "own_bonds_Å": {"Al1–C2": 1.95, "C2–H3": 1.1, "C2–H4": 1.1, "C2–H5": 1.1, "Al1–Cl6": 2.31, "Al1–Cl7": 2.31}, "bader_charge_e": -0.26, "bader_charges_e": {"Al1": 2.15, "C2": -0.71, "H3": -0.0, "H4": -0.0, "H5": 0.01, "Cl6": -0.85, "Cl7": -0.85}, "work_function_eV": {"clean": 4.89, "with_it": 5.06}, "d_band_centre_of_the_bonded_atoms_when_clean_eV": -1.53, "largest_move_of_a_slab_atom_Å": 0.17, "wavenumbers_cm-1": "50 53 60 102 120 130 133 155 160 237 309 331 629 654 657 1173 1391 1394 2924 3002 3007", "poses_and_their_eV_above_it_on_the_structures_mesh": [["Al to 2 Al and 1 Ni; Cl to 1 Al (×2)", 0.0], ["Al to 2 Al and 1 Ni; Cl to 1 Al (×2)", 0.03], ["Al to 2 Al and 2 Ni; Cl to 1 Al; Cl to 1 Ni", 0.21]], "structure_Å": "Al1 0.00 0.00 2.17; C2 -0.81 -1.16 3.51; H3 -1.91 -1.19 3.40; H4 -0.44 -2.20 3.41; H5 -0.58 -0.82 4.53; Cl6 2.27 0.06 2.60; Cl7 -0.71 2.15 2.61; Al(s) -0.92 2.23 0.17; Al(s) 2.41 -0.13 0.17; Ni(s) -0.10 -0.14 -0.19"}, "run_times": ["a search for a fragment's poses with the learned potential PET-MAD (71 atoms): 421 s on 16 vCPUs (AMD EPYC).", "relaxations with a learned potential, and not DFT (71 atoms): 21 s on one shared H100.", "rev-vdW-DF2 relaxation of a slab, 6 runs (64 to 71 atoms): 23 to 150 s each on 16 vCPUs (AMD EPYC).", "rev-vdW-DF2 single point on a slab, with a search for lower electronic states, 3 runs (64 to 71 atoms): 12 to 279 s each on 16 vCPUs (AMD EPYC).", "r²SCAN+rVV10 single point on a slab, with a search for lower electronic states, 2 runs (64 to 71 atoms): 68 to 181 s each on 16 vCPUs (AMD EPYC).", "optB88-vdW single point on a slab, with a search for lower electronic states, 2 runs (64 to 71 atoms): 25 to 50 s each on 16 vCPUs (AMD EPYC).", "RPBE single point on a slab, with a search for lower electronic states, 2 runs (64 to 71 atoms): 17 to 43 s each on 16 vCPUs (AMD EPYC).", "rev-vdW-DF2 force constants of an adsorbate by finite differences in the DFT code, 2 runs (71 atoms): 239 to 348 s each on 16 vCPUs (AMD EPYC)."]}